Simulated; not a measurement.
{"formula": "Sr2FeTeO6", "space_group": "P-1", "property": "relaxed structure and formation energy", "method": {"name": "r²SCAN+U (U = 2.5 eV on Fe)", "program": "dft", "known_error": "On oxides and halides with a U in our tests, it missed measured formation enthalpies by 0.03 eV per atom and volumes by 1% on average. Its competing phases and elements may have used any of our builds. Put on one zero, their energies agreed within 0.13 meV per atom in nine of ten, but about one magnetic run in fifty ended in another state."}, "notes": ["The values with spin–orbit coupling rest on a further run, with no atom moved and the spins started along c. All the others leave it out.", "The hull is built from a list of measured and predicted phases of these elements, in the same method. Most of those were relaxed by a learned potential and then loosely by DFT, which in a few left the potential's cell as it was.", "The energies of the metals with a U, and of O₂, F₂ and Cl₂, each have a shift that is fitted to measured formation enthalpies.", "A label such as O1 counts that element's sites, in the structure's order.", "The formation energy is relative to fcc Sr (ferromagnetic in r²SCAN, unlike the real metal; the moments lower that metal by about 8 meV per Sr atom), Fe's fitted energy, trigonal Te and O₂'s fitted energy.", "Our list of phases has no other structure of this formula, so none was compared.", "Its gap is called direct or indirect in the zone of the magnetic cell, which is twice as large as the crystal's primitive cell and folds its bands.", "In our tests on oxides, the gap in r²SCAN with a U missed measured ones by 0.5 eV on average, and was about as often too wide as too narrow.", "r²SCAN+U can choose the wrong magnetic order, or give one to a crystal that really has none.", "With a U, an order of the d orbitals can distort a crystal far more than it really does."], "caution": "Some of these results are doubtful; see the notes after them.", "structure": {"cell": {"a": 5.616, "b": 5.631, "c": 5.638, "alpha": 91.07, "beta": 119.08, "gamma": 119.17}, "sites": [["Sr", "2i", 0.4926, 0.2453, 0.7454], ["Fe", "1a", 0, 0, 0], ["Te", "1g", 0, 0.5, 0.5], ["O", "2i", 0.0039, 0.2304, 0.2858], ["O", "2i", 0.0746, 0.3272, 0.7965], ["O", "2i", 0.47, 0.7722, 0.6949]], "relaxed_in": "r²SCAN+U (U = 2.5 eV on Fe)", "before_relaxation": {"source": "a calculated one from the Alexandria database", "space_group": "C2/m", "cell": {"a": 9.904, "b": 5.72, "c": 5.71, "beta": 124.88}, "sites": [["Sr", "4i", 0.2478, 0, 0.7403], ["Fe", "2a", 0, 0, 0], ["Te", "2d", 0, 0.5, 0.5], ["O", "4i", 0.265, 0, 0.1972], ["O", "8j", 0.0372, 0.2599, 0.2985]]}}, "values": {"formation_energy_eV_per_atom": -2.294, "energy_above_hull_meV_per_atom": 18, "band_gap_eV": 1.43, "gap_is_direct": false, "least_direct_gap_eV": 1.67, "density_g_per_cm3": 5.89, "volume_Å3_per_atom": 12.82, "magnetic_order": "antiferromagnetic", "kind_of_order_is_decided_in_this_method": true, "net_moment_μB_per_formula_unit": 0.0, "formation_energy_with_spin_orbit_eV_per_atom": -2.287, "band_gap_with_spin_orbit_eV": 1.44, "dimensions_of_bonding": 3, "is_polar": false, "nearest_neighbours_Å": {"Te–O": 1.92, "Fe–O": 2.03, "Sr–O": 2.52}, "neighbours": {"Sr": "11 O at 2.52 to 3.07 Å [1 more O at 3.17 Å]", "Fe": "6 O (2 at 2.03 and 4 at 2.16 Å) [FeO₆ octahedron]", "Te": "6 O (4 at 1.92 and 2 at 1.94 Å) [TeO₆ octahedron]", "O1": "1 Te at 1.94 Å, 1 Fe at 2.03 Å (Te–O–Fe 167°) and 4 Sr (2 at 2.67 to 2.68 and 2 at 3.02 to 3.05 Å)", "O2": "1 Te at 1.92 Å, 1 Fe at 2.16 Å (Te–O–Fe 160°) and 3 Sr (1 at 2.52, 1 at 2.74 and 1 at 2.93 Å)", "O3": "1 Te at 1.92 Å, 1 Fe at 2.16 Å (Te–O–Fe 162°) and 4 Sr (2 at 2.60 to 2.61 and 2 at 3.04 to 3.07 Å)"}, "shortest_distances_of_other_pairs_Å": {"Sr–Fe": 3.44, "Sr–Sr": 3.93}, "lowest_mixture_of_other_formulas": [{"formula": "Sr3Fe2TeO9", "space_group": "P-3m1", "share_of_atoms": 0.75, "formation_energy_eV_per_atom": -2.351, "structure_is_from": "the Materials Project"}, {"formula": "SrTeO3", "space_group": "P2_1/c", "share_of_atoms": 0.25, "formation_energy_eV_per_atom": -2.195, "structure_is_from": "the Materials Project"}], "energy_above_that_mixture_meV_per_atom": 18}, "notes_on_the_results": {"notes": ["A learned potential took the relaxation's first steps, and DFT finished it. Its relaxation looked for no distortion of lower symmetry, except any that an order of spins or orbitals brings. A separate calculation of its harmonic phonons, in the same method, gave an imaginary mode. That may mean that the crystal would distort at 0 K, but in a metal or a magnet it can also be only an error of that calculation. These values are for the structure as given.", "The crystal's relaxation began in space group C2/m with 10 atoms in the primitive cell, and didn't keep that symmetry.", "Through its 11 O, Sr shares faces with 4 Sr, 3 Fe and 3 Te, edges with 2 Sr, 1 Fe and 1 Te, and corners with 10 Sr. Through its 6 O, Fe shares faces with 6 Sr, edges with 2 Sr, and corners with 6 Te. Through its 6 O, Te shares faces with 6 Sr, edges with 2 Sr, and corners with 6 Fe.", "Occupations of the d shells' natural orbitals, out of 1 for each spin, with U = 2.5 eV on Fe: Fe, majority 1.00 × 3, 0.98 × 2 and minority 0.98, 0.12, 0.07, 0.05 × 2.", "The electrons with a U may settle in several states, and this is the lowest that a search found in this cell. The orbitals with a U have less symmetry than the starting structure, and the atoms were free to follow."]}, "run_times": {"relaxation_and_ground_state": ["The learned potential PET-OMat, first guess at the structure, which DFT may not use (10 atoms): 9 s on 4 vCPUs (AMD EPYC).", "r²SCAN+U single point, 15 runs: from 7 s (10 atoms, 4×4×4 k-mesh, light settings) to 31 s (10 atoms, 4×4×4 k-mesh, spin-polarised) on 4 vCPUs (AMD EPYC), summing to 4.0 min.", "r²SCAN+U single point, 16 runs (spin-polarised): from 7 s (20 atoms, 32 k-points, light settings) to 47 s (20 atoms, 192 k-points) on 16 vCPUs (AMD EPYC), summing to 4.3 min.", "r²SCAN+U search for the lowest filling of the orbitals, 3 runs (spin-polarised, light settings): from 13 s (10 atoms, 3×3×3 k-mesh) to 41 s (20 atoms, 12 k-points) on 4 vCPUs (AMD EPYC), summing to 94 s.", "r²SCAN+U relaxation, 7 runs (spin-polarised): from 12 s (10 atoms, 4×4×4 k-mesh, 6 steps) to 30 s (20 atoms, 36 k-points, 10 steps) on 16 vCPUs (AMD EPYC), summing to 2.3 min.", "r²SCAN+U single point with band energies, 3 runs (20 atoms, spin-polarised): from 9 s (24 k-points, bands at 13 k-points) to 55 s (192 k-points, bands at 146 k-points) on 16 vCPUs (AMD EPYC), summing to 95 s.", "r²SCAN+U+SOC single point with band energies (20 atoms, 24 k-points, bands at 13 k-points): 92 s on 16 vCPUs (AMD EPYC).", "Together these used 3.0 vCPU-hours."]}}